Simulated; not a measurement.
{"formula": "Sc4Ni3Au", "space_group": "R-3m", "property": "orbital make-up of the electronic states", "method": {"name": "r²SCAN, with Löwdin's projections of the states", "program": "our DFT code", "known_error": "In our tests on 61 crystals, our DFT code and VASP agreed within 0.05 eV on a centre and 1 point on a share nine times in ten, but another choice of orbitals often changes a share by 10 to 60% of itself, and typically moves a centre by 0.1 eV, or by 0.3 for an early metal's d and 0.7 for a metal's p."}, "notes": ["Our DFT code projects the states on free atoms' orbitals, made orthogonal by Löwdin's method, and our own script averages over energy, so counts and shares are approximate.", "A shell's centre is the mean energy of the middle 80% of its filled states, over all its element's atoms, and its marks are the means around their 10% and 90% points. Its count includes its share of the bonds, so a formally empty shell has one too.", "Energies are from the Fermi level, and states are counted down to −12 eV, or −17 for Sc 3d. A shell may have gaps between its marks, so its centre is a mean and needn't be a level. Weight in a distant band can pull a mark far out, and the centre too.", "Densities of states are of both spins, and are converged to about 5%, except beside narrow peaks and in dips. Those at the Fermi level are averaged over about 0.1 eV, so beside a steep edge they take in its tail.", "The rest of the states lies in shells that aren't named, such as most elements' outer s, or in no orbital, as between the atoms. Most metals' empty p shells aren't projected on, so their neighbours' counts and shares take in part of that weight.", "The d shell of Sc is wide enough to take in part of the neighbours' states, so its weight in the filled states and at the Fermi level can be too high.", "These states are calculated without spin–orbit coupling, which would split Au 5d."], "values": {"filled_shells": {"Sc 3d": {"electrons_per_atom": 1.9, "centre_eV": -2.18, "lower_mark_eV": -4.8, "upper_mark_eV": -0.4}, "Ni 3d": {"electrons_per_atom": 8.9, "centre_eV": -2.01, "lower_mark_eV": -2.7, "upper_mark_eV": -1.2}, "Au 5d": {"electrons_per_atom": 9.5, "centre_eV": -5.61, "lower_mark_eV": -5.9, "upper_mark_eV": -4.8}}, "states_at_the_fermi_level_per_eV_per_atom": 0.64, "mean_states_per_eV_per_atom_in_ranges_from_the_fermi_level": {"−1.5 to 0 eV": 0.64, "−0.3 to 0 eV": 0.64, "0 to 0.3 eV": 0.71, "0 to 1.5 eV": 0.95}, "shares_at_the_fermi_level_percent": {"Sc 3d": 44, "Ni 3d": 26, "Au 5d": 2, "the rest": 28}, "states_at_the_fermi_level_per_eV_per_atom_of_its_element": {"Sc 3d": 0.56, "Ni 3d": 0.45, "Au 5d": 0.08}}, "structure": {"cell": {"a": 4.543, "c": 22.312}, "sites": [["Sc", "6c", 0, 0, 0.1198], ["Sc", "6c", 0, 0, 0.371], ["Ni", "3a", 0, 0, 0], ["Ni", "6c", 0, 0, 0.252], ["Au", "3b", 0, 0, 0.5]], "relaxed_in": "r²SCAN", "starting_structure": "a calculated one from the Alexandria database"}, "ground_state": {"method": "r²SCAN", "program": "our DFT code", "energy_above_hull_meV_per_atom": 25, "magnetic_order": "none"}, "notes_on_the_results": {"notes": ["Within 1.5 eV of the Fermi level the density of states, per eV and atom and averaged over about 0.1 eV, is highest (1.89) at +1.10 eV. It stays above half of that from +0.73 to +1.28 eV. Within 1.5 eV of the Fermi level it is lowest (0.39) at +1.40 eV."]}, "run_times": {"this_property": ["Our DFT code, r²SCAN single point with density of states (8 atoms, 9×9×9 k-mesh, 17×17×17 k-mesh for the density of states): 23 s on 16 vCPUs (AMD EPYC)."]}}